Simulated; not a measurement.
{"material": "amorphous Zr₅₄Ta₂₁Y₁₄Si₁₁", "family": "amorphous metals", "design": {"base": "Zr", "second": "Ta", "second_percent": 21, "third": "Si", "third_percent": 11, "fourth": "Y", "fourth_percent": 14}, "nominal_atomic_percent": {"Si": 11.0, "Ta": 21.0, "Y": 14.0, "Zr": 54.0}, "method": "The learned potential PET-MAD-S 1.6 cooled 6 melts of about 100 atoms (starting temperature 2600 to 2900 K) at 29 to 32 K/ps, with its pressure corrected to DFT's, to 45% of their starting temperature, and then to 300 K in a few ps. r²SCAN then relaxed each glass's atoms and volume at 0 K. So fast a quench leaves more disorder than a real glass has, and the composition may really crystallise or unmix. VASP then calculated the cells in r²SCAN at one k-point, without spin. A cell counts as relaxed if no force is over 0.15 eV/Å. For the moduli, our DFT code relaxed the atoms of each cell further, to a tolerance of 0.01 eV/Å, in r²SCAN at one k-point, at VASP's volume and with spin treated as in VASP. In the cells that gave moduli, atoms moved by up to 0.34 Å, so some of the moduli are of a slightly different structure from the other values'. Our DFT code then relaxed the atoms again under each of six strains, at ±1%. A cell gives no moduli if an atom then moves by over 0.15 Å. The cells that stay elastic may be stiffer than the others. A standard error from two or three cells can be far too small. One k-point is coarse for a metal, so a finer mesh could move the moduli either way. The moduli are Voigt's averages, an upper bound. Neighbours are counted within the mean of their solid-angle shells, and their means are over the atoms. The mean bond length averages each kind of bond's median. In the list of neighbours alone, the pairs of Y with any metal are instead counted up to the first minimum in each pair's radial distribution function, pooled over our metallic glasses: 4.26 Å for Ta–Y, 4.48 Å for Y–Y and 4.28 Å for Y–Zr. Those minima are broad, and cutoffs that were 0.1 Å shorter would lower the count around Y by 3%. The longest of those pairs needn't touch. The solid-angle shells leave out a large atom's furthest neighbours, so the mean coordination number is under this list's average of 12.5, and the mean bond length is shorter than it would be over this list's pairs. Counts up to those minima weren't in the check against measurements. The formation energy is from the elements' crystals and molecules, whose runs had their own cutoff and k-meshes, with no correction.", "check_against_measurements": {"summary": "Against measurements on amorphous metals, this method's mean error, and its root-mean-square error in a change, were: density 3% high and 9% (31 cases); Young's modulus 9% low and 17% (58 cases, and 2 with no value). Over amorphous materials of all sorts, they were 1% high and 2% for 50 bond lengths, and 1% high and 13% for 53 coordination numbers. No formation energy or thermal conductivity was compared. Magnetisations were compared almost only for alloys rich in Fe, Co and Ni. The spins start parallel, so a dilute alloy can keep a moment here and really be no ferromagnet, as Co₄₅Y₅₅ did, with 0.12 T. Moduli for which DFT relaxed the atoms under strain, as here, weren't compared with measurements. In those that were, a learned potential proposed how the atoms shift, which relaxes them less fully, and so gives stiffer values. So this record's method is probably further below measured moduli, on average, than that comparison shows.", "properties": {"density": {"bar": "missed, with an error in a change of 9%, against a bar of 5.5% and 80% for predicting no change", "least_change_taken_as_resolved": "10%"}, "Young's modulus": {"bar": "unchecked", "least_change_taken_as_resolved": "22%"}}}, "caution": "Some of these results are doubtful; see the notes after them.", "density_g_per_cm3": {"mean": 7.629, "standard_error": 0.028, "cells": 6}, "youngs_modulus_gpa": {"mean": 71.429, "standard_error": 2.417, "cells": 3}, "mean_coordination": {"mean": 12.057, "standard_error": 0.025, "cells": 6}, "mean_bond_length_angstrom": {"mean": 3.164, "standard_error": 0.004, "cells": 6}, "formation_energy_ev_per_atom": {"mean": -0.023, "standard_error": 0.004, "cells": 6}, "reuss_lower_bound_on_youngs_modulus_gpa": 69.027, "neighbours": {"Si": {"Si": {"number": 0.182, "median_distance_angstrom": 2.742}, "Ta": {"number": 1.742, "median_distance_angstrom": 2.707}, "Y": {"number": 2.0, "median_distance_angstrom": 3.041}, "Zr": {"number": 5.606, "median_distance_angstrom": 2.833}}, "Ta": {"Si": {"number": 0.913, "median_distance_angstrom": 2.707}, "Ta": {"number": 2.444, "median_distance_angstrom": 2.873}, "Y": {"number": 1.802, "median_distance_angstrom": 3.351}, "Zr": {"number": 6.722, "median_distance_angstrom": 3.092}}, "Y": {"Si": {"number": 1.571, "median_distance_angstrom": 3.041}, "Ta": {"number": 2.702, "median_distance_angstrom": 3.351}, "Y": {"number": 2.738, "median_distance_angstrom": 3.554}, "Zr": {"number": 7.893, "median_distance_angstrom": 3.459}}, "Zr": {"Si": {"number": 1.142, "median_distance_angstrom": 2.833}, "Ta": {"number": 2.614, "median_distance_angstrom": 3.092}, "Y": {"number": 2.046, "median_distance_angstrom": 3.459}, "Zr": {"number": 6.932, "median_distance_angstrom": 3.246}}}, "notes_on_the_results": {"remarks": ["Cell 2 gave no elastic constants. An atom moved by over 0.15 Å under a strain of 1%, which doesn't count as elastic.", "Cell 3 gave no elastic constants. An atom moved by over 0.15 Å under a strain of 1%, which doesn't count as elastic.", "Cell 5 gave no elastic constants. An atom moved by over 0.15 Å under a strain of 1%, which doesn't count as elastic.", "For Si–Si, over half of the pairs counted lie more than 0.4 Å beyond the sum of their covalent radii, so the figures may take in near contacts as well as bonds."]}, "run_times": ["tight r²SCAN relaxation in our DFT code, 6 runs (98 to 102 atoms): 35 to 88 s each on 16 vCPUs (AMD EPYC).", "r²SCAN relaxations in our DFT code at a strain of each sign, 27 runs (98 to 102 atoms): 76 to 233 s each on 16 vCPUs (AMD EPYC, Intel Xeon)."]}